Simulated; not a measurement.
{"material": "amorphous Ta₇₆Nb₂₄ oxide", "nominal_atomic_percent": {"Nb": 6.86, "O": 71.43, "Ta": 21.71}, "how_its_cells_were_made": "The learned potential PET-MAD-S 1.6 cooled 6 melts of about 98 atoms (starting temperature 3900 to 4300 K) at 86 to 95 K/ps, with its pressure corrected to DFT's, to 45% of their starting temperature, and then to 300 K in a few ps. VASP, in r²SCAN+rVV10 without spin, then relaxed each glass's atoms and volume at 0 K. Springs kept the hot anions from pairing. So fast a quench leaves more disorder than a real glass has, and the composition may really crystallise or unmix.", "cell": "Number 1 of 6. One cell's values scatter about the glass's.", "atoms_in_the_cell": {"Nb": 7, "O": 70, "Ta": 21}, "structure": {"method": "A learned potential's quench, last relaxed in r²SCAN+rVV10 by our DFT code.", "cubic_cell_side_angstrom": 11.226, "positions_angstrom": {"Nb": [[2.42, 3.04, 7.42], [10.32, 1.71, 8.54], [6.08, 5.76, 10.65], [6.82, 3.92, 2.5], [7.5, 3.11, 9.02], [0.5, 11.22, 11.01], [1.43, 6.43, 7.39]], "O": [[1.51, 0.98, 1.03], [5.35, 6.34, 8.78], [6.01, 7.21, 6.55], [2.36, 8.57, 3.74], [7.55, 8.7, 4.74], [2.46, 1.61, 6.17], [10.61, 4.24, 10.65], [1.96, 10.66, 10.05], [5.76, 3.83, 9.81], [1.78, 6.22, 9.28], [9.87, 9.41, 6.43], [1.76, 0.44, 3.73], [9.49, 3.5, 8.46], [9.16, 6.96, 2.3], [0.18, 3.13, 1.68], [6.12, 1.56, 9.11], [10.62, 6.83, 10.39], [5.04, 4.34, 2.78], [3.96, 3.21, 0.5], [10.75, 5.9, 7.79], [8.22, 2.77, 10.72], [0.34, 2.48, 4.28], [6.8, 2.04, 2.1], [7.05, 5.98, 3.05], [0.47, 7.32, 1.66], [8.03, 3.87, 3.99], [4.29, 10.91, 4.34], [0.74, 2.57, 8.31], [7.02, 7.35, 10.82], [4.55, 5.95, 0.52], [4.26, 0.4, 10.74], [2.59, 6.01, 2.97], [9.44, 1.28, 1.61], [8.45, 6.34, 5.12], [8.93, 9.94, 2.85], [4.93, 0.4, 7.09], [5.95, 9.44, 8.08], [7.66, 0.4, 4.15], [10.35, 11.14, 4.48], [6.92, 10.57, 1.16], [11.22, 9.88, 0.89], [7.99, 5.26, 9.53], [5.24, 8.0, 3.65], [6.91, 4.13, 7.4], [3.58, 8.82, 9.1], [1.61, 4.56, 6.79], [3.75, 9.82, 1.59], [10.98, 5.54, 3.76], [0.84, 8.33, 7.93], [3.39, 6.63, 7.13], [3.15, 2.44, 9.11], [8.97, 4.27, 1.83], [8.34, 1.41, 8.24], [8.93, 8.89, 0.45], [1.94, 5.17, 0.56], [1.54, 10.54, 6.32], [1.15, 7.0, 5.57], [7.71, 10.87, 6.5], [5.33, 9.15, 10.86], [10.77, 10.83, 9.07], [2.37, 8.2, 0.02], [10.62, 1.58, 10.49], [10.91, 8.45, 3.75], [2.76, 3.24, 2.78], [3.87, 9.22, 6.37], [10.76, 0.81, 6.88], [7.72, 10.4, 9.55], [5.63, 5.3, 5.19], [4.12, 3.88, 7.17], [6.8, 4.68, 0.76]], "Ta": [[3.46, 4.82, 1.75], [5.45, 5.21, 7.05], [8.67, 10.14, 4.95], [9.86, 5.39, 9.35], [1.4, 2.08, 2.63], [10.1, 8.54, 1.97], [3.56, 11.02, 6.05], [1.24, 6.73, 11.06], [3.57, 9.73, 10.85], [7.25, 9.3, 10.98], [7.92, 0.46, 2.3], [4.53, 2.21, 10.3], [1.02, 7.02, 3.69], [0.53, 0.84, 5.14], [4.62, 8.06, 7.78], [6.63, 6.94, 4.64], [9.09, 5.5, 3.57], [6.74, 11.17, 8.03], [9.79, 3.05, 0.69], [0.07, 9.91, 7.46], [3.95, 9.3, 3.33]]}}, "density": {"method": "The volume that VASP's r²SCAN+rVV10 gave after the learned potential's quench.", "known_error": "It was 4% from the measured density (root mean square) in 45 oxide glasses and dense films.", "g_per_cm3": 6.54}, "thermal_conductivity": {"method": "Calculated by the harmonic theory of Allen and Feldman, in r²SCAN+rVV10 without spin, by our plane-wave PAW DFT code. That relaxed the cell's atoms again at its volume, to 0.003 eV/Å, and found its force constants by perturbation theory, at 500 eV and Γ. They were interpolated to 4×4×4 wavevectors, with the long-ranged forces of the Born charges. A mode's diffusivity sums its couplings to the others by the heat flux, and we gave that sum's delta function a Gaussian's standard deviation of 1.1 meV, which is four spacings of the lower half of the modes. The modes have Bose–Einstein statistics, and the structure is frozen at every temperature. Anharmonicity, the long free paths of sound waves, any electrons' heat and a film's interfaces are left out.", "known_error": "It usually reads low, and it failed its check on films. For about 55 bulk oxide glasses at room temperature, it gave a median 0.8 of the measured value, and 0.65 to 1.1 for eight in ten. About a quarter of those were measured as diffusivities, which we multiplied by our own heat capacities. For 19 oxide and nitride films the median was 0.8 too, but that range was 0.5 to 1.6, and it predicted the changes between one laboratory's films no better than assuming none. In–Zn and In–Ga–Zn oxides read 0.45 to 0.75, and no oxide of Hf or Zr could be checked. Other temperatures are nearly unchecked, and the cold values can be much lower still, as Si₃N₄'s was at 100 K.", "at_300_k_w_per_m_k": 0.71, "along_x_y_and_z_at_300_k_w_per_m_k": [0.733, 0.716, 0.681], "by_temperature_w_per_m_k": {"100 K": 0.377, "150 K": 0.508, "200 K": 0.598, "250 K": 0.663, "300 K": 0.71, "400 K": 0.772, "500 K": 0.809, "600 K": 0.832}}, "dielectric_response": {"method": "Perturbation theory in r²SCAN+rVV10 by our DFT code, on a shifted 2×2×2 mesh, with the ions' part from the harmonic modes at Γ. One soft mode can dominate that part in a cell.", "known_error": "These weren't themselves checked against measurements. In 356 oxide cells both constants were a median 2% above those of a method in VASP, whose static constant erred by about 25% against measured oxides. That one was 1.6 to 1.8 times too high for five of nine films with much La or Zr, and only 0.4 to 0.6 of the four highest measured constants, those of Nb₂O₅, SrTa₂O₆, LaLuO₃ and a bismuth borate.", "electronic_dielectric_constant": 4.38, "static_dielectric_constant": 28.4, "mean_born_charges_e": {"Nb": 6.55, "O": -2.58, "Ta": 6.41}}, "run_times": ["r²SCAN+rVV10 relaxation, perturbation theory with a field and Allen–Feldman sums in our DFT code (98 atoms): 419 s on 16 vCPUs (AMD EPYC)."]}